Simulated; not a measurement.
{"formula": "Sb2Te3", "space_group": "R-3m", "property": "the gap and the moments in HISS, a hybrid with two range separations", "method": {"name": "a middle-range hybrid, starting from the crystal as relaxed in r²SCAN+rVV10", "program": "dft", "run_in": "HISS", "in_general": "HISS has exact exchange only at middle range (Lucero et al., 2012). Spin–orbit coupling and zero-point motion are left out. Allowing for those, in our tests it usually beat HSE06 in main-group semiconductors above 1.5 eV (tetrahedral ones mostly within 0.3), copper and silver halides, and wide-gap ionic crystals, though there it stays too narrow. Narrower gaps were too wide, and transition-metal oxides' by up to 3 eV. The DFT code gives the levels and the moments, and our own scripts find the band edges among them.", "caveats": ["Spin–orbit coupling, which is left out, may narrow or close this gap. In our tests on 257 tellurides, pooled over methods from PBE and r²SCAN to hybrids and G₀W₀, it took 0.2 eV off the gap in the median, and up to 0.6.", "The authors of HISS fitted its three parameters partly to the band gaps of a small set of solids, and this crystal may have been among them."]}, "notes": ["The DFT code calculated the crystal as relaxed in r²SCAN+rVV10, with no atom moved, in HISS, which has exact exchange only at middle range, on PBE: at most 36%, where two electrons are 0.8 Å apart, and none where they meet or are far apart."], "values": {"band_gap_by_HISS_in_eV": 0.56, "excess_of_the_least_direct_gap_over_the_band_gap_by_HISS_in_eV": 0}, "structure": {"cell": {"a": 4.284, "c": 31}, "sites": [["Sb", "6c", 0, 0, 0.3971], ["Te", "3a", 0, 0, 0], ["Te", "6c", 0, 0, 0.2148]], "relaxed_in": "r²SCAN+rVV10", "starting_structure": "a measured one from the Crystallography Open Database"}, "notes_on_the_results": {"notes": ["Band gap (HISS): 0.56 eV, direct, at Γ. Spin–orbit coupling, which is left out, may narrow or close this gap. In our tests on 257 tellurides, pooled over methods from PBE and r²SCAN to hybrids and G₀W₀, it took 0.2 eV off the gap in the median, and up to 0.6. r²SCAN+rVV10's own gap is 0.29 eV, and direct."]}, "run_times": {"this_calculation": ["HISS single point with band energies, 2 runs (5 atoms, 100 k-points): 79 s (bands at 8 k-points) and 2.4 min (bands at 3 k-points) on 16 vCPUs."]}}